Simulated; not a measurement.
{"formula": "Sr3Cu2Fe2O5S2", "space_group": "I4/mmm", "property": "refractive index and optical absorption", "method": {"name": "r²SCAN by independent particles, moved to HSE06's gap, without excitons, local fields, phonons or spin–orbit coupling", "program": "dft", "known_error": "We have no test on magnets, and in our tests on 54 other crystals with direct gaps over 1.2 eV, it missed the refractive index measured below the gap by 3% on average."}, "notes": ["The onsets share the error of HSE06's gap. In our tests on 44 magnetic insulators of 3d metals, HSE06 missed the measured gap, mostly an edge of absorption, by 0.7 eV on average, and was usually too wide.", "The remaining notes are on the crystal's structure and ground state.", "r²SCAN can choose the wrong magnetic order, or give one to a crystal that really has none."], "caution": "Some of these results are doubtful; see the notes after them.", "structure": {"cell": {"a": 3.901, "c": 26.477}, "sites": [["Sr", "2a", 0, 0, 0], ["Sr", "4e", 0, 0, 0.1414], ["Cu", "4d", 0, 0.5, 0.25], ["Fe", "4e", 0, 0, 0.4291], ["O", "2b", 0, 0, 0.5], ["O", "8g", 0, 0.5, 0.0811], ["S", "4e", 0, 0, 0.3028]], "relaxed_in": "r²SCAN", "starting_structure": "a calculated one from the Materials Project"}, "values": {"refractive_index_at_long_wavelengths": 2.34, "electronic_permittivity": 5.46, "refractive_index_at_589_nm": 2.48, "refractive_index_at_589_nm_by_polarisation": {"across c": 2.5, "along c": 2.44}, "birefringence_at_long_wavelengths": 0.05, "birefringence_at_589_nm": 0.059, "abbe_number": null, "onset_of_direct_absorption_at_1_per_μm_eV": 2.57, "onset_above_band_gap_eV": 0.25, "onset_of_direct_absorption_at_10_per_μm_eV": 3.51, "direct_absorption_at_589_nm_per_μm": 0, "efficiency_of_an_ideal_solar_cell_0.5_μm_thick_by_direct_absorption_percent": 10.9}, "ground_state": {"method": "r²SCAN", "program": "dft", "energy_above_hull_meV_per_atom": 0, "magnetic_order": "antiferromagnetic"}, "notes_on_the_results": {"notes": ["Every transition is moved up by 1.44 eV, which makes the least direct gap 2.33 eV, as in HSE06. That is also its band gap, to within 0.02 eV.", "The transition across r²SCAN's least direct gap is forbidden or nearly so: its Kane energy 2|p|²/m is under 0.01 eV. The first transition at that point whose mean Kane energy is 1 eV or more lies 1.44 eV higher.", "The polarisations' onsets lie close together: their spread, from where one reaches 1 per μm to where all do, is 0.02 eV.", "Up to 9 eV, the mean ε₂, smoothed, has peaks of 4.0 at 3.8 eV, 9.2 at 5.3 eV and 5.8 at 7.0 eV.", "The mean index rises by 0.1514 from 656 to 486 nm, for an Abbe number of 9.8, which doesn't count, since the crystal absorbs at or near those wavelengths.", "Sunlight (AM1.5G) offers 8.6 mA/cm² above the band gap of 2.32 eV, of which a film 500 nm thick on a mirror, with no reflection at its front, absorbs 5.9. With only the radiative loss of a perfect absorber with that gap, a film's efficiency would be 10.9%. That is as uncertain as the absorption near the edge.", "The shift exceeds the gap that it corrects, so the strength of the absorption near the edge is uncertain. Where that absorption is strong, the index is uncertain too, even at long wavelengths. In a magnet one shift for all transitions is crude, and those within an ion's own shell, which colour many such crystals, are missing.", "The remaining notes are on the crystal's structure and ground state.", "Without a U, the gap in r²SCAN of a compound with moments on an open d shell can be several times too narrow."]}, "run_times": {"this_property": ["HSE06 single point with band energies (28 atoms, 20 k-points, bands at 3 k-points, spin-polarised): 1.7 min on 16 vCPUs (AMD EPYC).", "r²SCAN single point with independent-particle optics, 2 runs (28 atoms, 100 k-points, spin-polarised): 64 s (1 k-point for the optics, 87 empty bands) and 30 min (136 empty bands) on 16 vCPUs (AMD EPYC).", "Together these used 8.7 vCPU-hours."]}}